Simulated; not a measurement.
{"formula": "CaCoNpO6", "space_group": "P-31c", "property": "electric field gradients and quadrupole couplings", "method": {"name": "r²SCAN+U (U = 2.3 eV on Co and 1 eV on Np)", "program": "dft", "known_error": "In our tests on 74 crystals, none a known magnet or with a U, 83 quadrupole couplings lay typically 10% from the measured ones, but small ones can be far off, and in four salts with nearly degenerate d orbitals Fe's Mössbauer splittings were mostly 1.6 to 3 times too large."}, "notes": ["The gradients are for atoms at rest. Vzz is the tensor's principal value of largest size. A coupling is the size of eQVzz/h, for the isotope's tabulated quadrupole moment Q (Stone, IAEA, INDC(NDS)-0833, 2021). The gradients are calculated with harder PAW data than usual, which can change the gradients at elements other than Np by about a tenth.", "Spin–orbit coupling is left out, which can move the gradients at and beside Np. In our tests it moved some heavy elements' by next to nothing, and Bi's in Bi₂Se₃ by over half.", "The remaining notes are on the crystal's structure and ground state.", "With spin–orbit coupling a gap in r²SCAN+U is usually too narrow, so it needn't be nearer the real one than the gap without."], "caution": "Some of these results are doubtful; see the notes after them.", "structure": {"cell": {"a": 5.127, "c": 10.168}, "sites": [["Ca", "2b", 0, 0, 0], ["Co", "2c", "1/3", "2/3", 0.25], ["Np", "2d", "2/3", "1/3", 0.25], ["O", "12i", 0.015, 0.368, 0.1445]], "relaxed_in": "r²SCAN+U (U = 2.3 eV on Co and 1 eV on Np)", "starting_structure": "a calculated one from the Alexandria database"}, "values": {"sites": {"Ca": {"Vzz_1e21_V_per_m2": -1.72, "asymmetry": 0.0, "isotope": "43Ca", "quadrupole_coupling_size_MHz": 1.69, "highest_NQR_line_MHz": 0.363}, "Co": {"Vzz_1e21_V_per_m2": -2.25, "asymmetry": 0.0, "isotope": "59Co", "quadrupole_coupling_size_MHz": 22.8, "highest_NQR_line_MHz": 4.89}, "Np": {"Vzz_1e21_V_per_m2": 28.9, "asymmetry": 0.0, "Vzz_axis": "along c"}, "O": {"Vzz_1e21_V_per_m2": 5.51, "asymmetry": 0.97, "isotope": "17O", "quadrupole_coupling_size_MHz": 3.41, "highest_NQR_line_MHz": 0.907}}}, "ground_state": {"method": "r²SCAN+U", "program": "dft", "energy_above_hull_meV_per_atom": 112, "magnetic_order": "none"}, "notes_on_the_results": {"notes": ["Where the asymmetry is near 1, Vzz's sign and axis say little."]}, "run_times": {"this_property": ["r²SCAN+U single point with electric field gradients (18 atoms, 256 k-points, 800 eV cutoff): 75 s on 4 vCPUs (Intel Xeon)."]}}